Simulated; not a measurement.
{"formula": "Cd2FeNpO6", "space_group": "P-1", "property": "magnetic ground state among collinear orders", "method": {"name": "r²SCAN+U (U = 2.5 eV on Fe)", "program": "dft", "known_error": "On oxides and halides with a U in our tests, it told rightly whether a magnet has a net moment or is an antiferromagnet in 158 of 184, missed measured ordered moments by 0.3 μB on average, and gave an order to 10 of 11 that really have none."}, "notes": ["The moments are spins alone, and a site's is that within a sphere whose radius is about 0.4 of its atom's shortest bond.", "A label such as O1 counts that element's sites, in the structure's order.", "The values with spin–orbit coupling rest on a further run, with no atom moved and the spins started along c. All the others leave it out. A small change in an actinide's spin doesn't show that the coupling matters little.", "A partly filled 5f shell has several states in r²SCAN, and a calculation can end in one that is up to 0.1 eV per atom above the lowest, with another gap and another ranking of the magnetic orders.", "The moments on neptunium are the spins alone, without the orbital moment, which opposes the spin and is usually as large or larger. The real moments on neptunium, and their order, may be quite different, or they may vanish.", "r²SCAN puts the filled 5f levels of neptunium too high and the empty ones too low, so the real gap may be much wider than r²SCAN's, as it was by 1.5 to 2 eV in our tests of three dioxides."], "caution": "Some of these results are doubtful; see the notes after them.", "structure": {"cell": {"a": 5.524, "b": 5.573, "c": 5.763, "alpha": 90.89, "beta": 118.45, "gamma": 119.06}, "sites": [["Cd", "2i", 0.4598, 0.7338, 0.1826], ["Fe", "1a", 0, 0, 0], ["Np", "1g", 0, 0.5, 0.5], ["O", "2i", 0.1023, 0.7349, 0.2498], ["O", "2i", 0.1211, 0.8606, 0.7674], ["O", "2i", 0.4882, 0.6301, 0.7571]], "relaxed_in": "r²SCAN+U (U = 2.5 eV on Fe)", "starting_structure": "a calculated one from the Alexandria database"}, "values": {"magnetic_order": "ferromagnetic", "kind_of_order_is_decided_in_this_method": true, "net_moment_μB_per_formula_unit": 5.0, "magnetisation_T": 0.45, "site_moments_μB": {"Fe": 3.39, "Np": 1.14, "O1": -0.03, "O3": -0.03}, "with_spin_orbit": {"sizes_of_spin_moments_μB": {"Fe": 3.39, "Np": 1.06}, "net_spin_moment_μB_per_formula_unit": 4.94}, "without_it_on_the_same_k_points": {"sizes_of_spin_moments_μB": {"Fe": 3.39, "Np": 1.14}, "net_spin_moment_μB_per_formula_unit": 5.0}, "list_of_orders": [{"order": "parallel spins", "energy_meV_per_magnetic_atom": 0}, {"order": "spins opposed in none of the Fe–Np pairs at 3.98 Å, half at 4.03 Å and all of the Fe–Fe pairs at 5.52 Å", "energy_meV_per_magnetic_atom": 13.7}, {"order": "spins opposed in 1/4 of the Fe–Np pairs at 3.98 Å, 1/4 at 4.03 Å and none of the Fe–Fe pairs at 5.52 Å", "energy_meV_per_magnetic_atom": 15.3}, {"order": "Fe opposed to Np (spins opposed in all of the Fe–Np pairs at 3.98 Å, all at 4.03 Å and none of the Fe–Fe pairs at 5.52 Å)", "energy_meV_per_magnetic_atom": 56}]}, "ground_state": {"method": "r²SCAN+U", "program": "dft", "energy_above_hull_meV_per_atom": 68}, "notes_on_the_results": {"notes": ["By their coarse meshes of k-points, the list's energies can be several meV off.", "The pairs that O bridges at over 140° are Fe–O–Np at 3.98 Å (146°) and 4.03 Å (145 to 146°).", "This is the lowest state found from 15 collinear starts. The list's distances and energies, per Fe or Np atom, are from rougher runs with fewer k-points, on the structure relaxed from parallel spins. With the two compared states relaxed and with the full k-points, the best other state lies 13.3 meV per Fe or Np atom higher. The list leaves out further states, from +18.2 up.", "The electrons with a U may settle in several states, and this is the lowest that a search found in this cell."]}}